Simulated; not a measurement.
{"material": "amorphous ZrO₂", "defect": "Se in place of Zr", "method": "These results are calculated by density functional theory, in the hybrid HSE06 unless a key names another functional. The film is modelled by 6 periodic cells, with no surface, which were chosen from 12 for a low energy and a wide gap. First the learned potential PET-MAD-S 1.6 quenched them from the melt at about 70 K/ps, with springs to keep hot anions from pairing. r²SCAN then aged each by keeping whichever of over 100 local disturbances lowered it, and r²SCAN+rVV10 relaxed it to zero stress. Plain r²SCAN then relaxed its atoms once more. Each site is a random Zr atom of a cell. The film only relaxes about the defect, and isn't melted or annealed with it, so an impurity that was there during growth may be bonded otherwise. Our plane-wave PAW DFT code relaxed each charge at fixed volume and spin, first in r²SCAN (500 eV) from distorted starts and from the neighbouring charges' structures, and then in HSE06 (450 eV) from the best of those, at Γ. Spin–orbit coupling and zero-point motion are left out. Charged cells have Kumagai and Oba's correction, and vertical levels that of Gake et al., both in our own code, with the film's dielectric constants from perturbation theory in r²SCAN, at Γ in one to three of its cells.", "known_error": "In our tests, mostly on vacancies, H and main-group guests in oxides and nitrides, a site's thermodynamic level in HSE06 moved by 0.05 eV in VASP at the same structures (root mean square), by 0.2 in a cell four times as large, and by 0.2 with 60% more starts, which moved a mean of six sites by 0.1. Most hardly moved, and a few by 1 eV or more. Those starts moved HSE06's vertical levels by 0.4 eV, and formation energies in both HSE06 and r²SCAN by 0.2, apart from two sites in Si₃N₄. Where we compared them, HSE06's gaps of such cells lay from about 1.5 eV under measured ones (SiO₂ and AlN) to about 1 over (Nb₂O₅), so whether a level near an edge is in a real film's gap isn't settled.", "check_against_measurements": "In HSE06, eleven vertical levels in amorphous oxides were 0.9 eV from measured absorption, photoemission and detrapping energies (root mean square), which misses our bar of 0.6, though an absorption also has the attraction that these leave out. The error in a change was 1.2 eV, against 2.1 for predicting none. HSE06's thermodynamic levels in two silicate glasses failed against redox potentials in melts: under 80% of pairs were in order, and changes were worse than predicting none. A melt compensates each charge and these cells don't, and the errors follow the defect's charge, by about 1 eV for each unit.", "definitions": "A level is the Fermi level at which two relaxed charges are equal in energy, whatever barrier lies between them. A vertical level keeps the atoms of its first charge, and has no attraction between electron and hole. Each method's edges are its own highest filled and lowest empty levels of the same cell with nothing added. They can be tail states, and they and the film's own traps can lie on the miscoordinated atoms that a fast quench leaves. U is the level at which a charge gains an electron less that at which it loses one. It is given only at sites where every carrier is on or beside the defect, and the spin on the Se changes in both steps with no bond between anions made or broken, so its mean needn't be the difference of the mean levels. A carrier counts as spread if under about half of it lies in a sphere of 15 atoms' volume. So small a cell can't hold a shallow, hydrogen-like state. A state with no unpaired electron is spin-restricted. Each method has its own state of each charge, which is the lowest that it found, except that one with a spread carrier has to be 0.7 eV lower to count, and one with a carrier trapped elsewhere 0.5 eV. Charges that weren't tried can be lower, as the film itself can trap further carriers. A bond is any contact within 0.45 Å of the covalent radii's sum that no third atom bridges at over 80°. Formation energies have the Fermi level at the method's own valence edge, and exchange atoms with trigonal Se and ω-Zr. They leave out what the glass itself gained, where undoing the defect shows a gain. If the Se held all the change, its formal valence would be the charge plus 4. An atom's spin or share is that in its Voronoi cell.", "charges_tried": ["+2", "+1", "0", "−1"], "site": "4 of 6", "place_angstrom": [10.69, 7.28, 1.55], "bonds_of_the_Zr_that_was_there_in_r2scan": "O at 2.01, O at 2.01, O at 2.07, O at 2.20, O at 2.21, O at 2.22, O at 2.48 Å", "the_host_cells_atoms_by_number_of_bonds_in_r2scan": {"O": {"2": 1, "3": 39, "4": 31, "5": 1}, "Zr": {"5": 1, "6": 10, "7": 18, "8": 6, "9": 1}}, "structure_before_relaxing_made_from_the_r2scan_host": {"lattice_angstrom": [[11.041, -0.107, 0.122], [-0.105, 10.782, 0.028], [0.122, 0.026, 10.953]], "positions_angstrom": {"O1": [5.51, 8.08, 8.32], "O2": [8.86, 9.59, 6.84], "O3": [7.61, 2.28, 3.08], "O4": [1.16, 2.98, 8.62], "O5": [11.15, 0.5, 3.02], "O6": [10.38, 8.75, 3.16], "O7": [1.52, 3.02, 2.98], "O8": [6.47, 6.99, 5.69], "O9": [3.62, 4.67, 4.07], "O10": [1.68, 5.75, 6.64], "O11": [10.13, 2.62, 3.97], "O12": [0.01, 10.02, 5.31], "O13": [8.97, 2.96, 6.81], "O14": [3.44, 6.19, 1.74], "O15": [5.95, 10.81, 1.0], "O16": [10.96, 1.45, 0.61], "O17": [1.36, 7.7, 2.43], "O18": [6.65, 10.37, 7.87], "O19": [3.98, 9.47, 10.57], "O20": [6.3, 4.5, 7.44], "O21": [0.98, 7.93, 10.6], "O22": [0.72, 5.46, 1.34], "O23": [4.55, 5.43, 10.55], "O24": [4.47, 9.23, 6.11], "O25": [5.47, 8.26, 1.84], "O26": [9.02, 11.32, 9.09], "O27": [6.74, 1.75, 6.03], "O28": [7.2, 5.17, 1.77], "O29": [3.93, 6.95, 5.13], "O30": [5.68, 6.32, 3.46], "O31": [2.52, 0.99, 10.52], "O32": [7.64, -1.32, 10.39], "O33": [5.76, 2.84, 0.75], "O34": [9.82, 8.29, 8.94], "O35": [1.56, 7.88, 5.03], "O36": [2.75, 9.08, 8.3], "O37": [1.91, 10.08, 1.52], "O38": [4.08, 3.5, 6.29], "O39": [7.22, 4.72, 9.86], "O40": [0.88, 5.55, 4.19], "O41": [8.94, 8.22, 0.98], "O42": [7.56, 8.13, 3.37], "O43": [6.88, 9.59, 5.28], "O44": [6.84, 4.45, 4.73], "O45": [9.06, 0.79, 5.12], "O46": [0.67, 7.89, 7.31], "O47": [8.34, 10.53, 2.71], "O48": [5.5, -0.41, 3.36], "O49": [9.83, 6.15, 10.54], "O50": [5.21, 0.97, 9.47], "O51": [3.99, 3.34, 8.91], "O52": [4.86, 1.91, 4.15], "O53": [9.47, 3.35, 9.7], "O54": [9.57, 6.08, 2.7], "O55": [1.84, 5.56, 9.3], "O56": [7.26, 2.23, 8.6], "O57": [9.19, 7.46, 5.36], "O58": [6.47, 7.07, 10.67], "O59": [8.13, 1.59, 0.54], "O60": [2.18, 0.72, 4.27], "O61": [10.13, 5.5, 7.65], "O62": [3.83, 1.21, 1.72], "O63": [4.37, 0.84, 7.04], "O64": [9.39, 4.86, 4.84], "O65": [3.43, 8.74, 3.34], "O66": [2.5, 3.34, 0.59], "O67": [1.54, 2.87, 5.88], "O68": [10.7, 0.94, 7.19], "O69": [9.55, 3.51, 1.63], "O70": [7.68, 6.7, 8.24], "O71": [0.52, 10.59, 9.18], "O72": [4.08, 5.98, 7.49], "Zr73": [10.72, 9.62, 7.65], "Zr74": [2.8, 7.58, 6.77], "Zr75": [7.3, 9.25, 1.59], "Zr76": [3.0, 2.78, 4.47], "Zr77": [8.45, 4.33, 8.25], "Zr78": [0.15, 6.69, 9.0], "Zr79": [5.44, 2.51, 7.7], "Zr80": [7.26, 0.61, 10.04], "Zr81": [8.38, 7.53, 10.12], "Zr82": [1.66, 1.44, 1.62], "Zr83": [7.89, 3.7, 0.48], "Zr84": [10.78, 4.38, 3.03], "Zr85": [10.85, 1.71, 9.5], "Zr86": [5.32, 11.05, 5.41], "Zr87": [4.04, 9.83, 1.67], "Zr88": [5.87, 1.57, 2.38], "Zr89": [5.1, 5.24, 5.52], "Zr90": [5.41, 8.26, 4.19], "Zr91": [10.85, 6.29, 5.84], "Zr92": [1.23, 9.45, 3.61], "Zr93": [1.96, 9.71, 10.28], "Zr94": [7.88, 6.15, 3.91], "Zr95": [2.4, 4.1, 7.58], "Zr96": [9.0, 9.47, 4.52], "Zr97": [2.4, 5.25, 0.23], "Zr98": [5.48, 6.19, 1.32], "Zr99": [2.59, 6.54, 3.58], "Zr100": [8.26, 3.01, 4.91], "Zr101": [0.26, 1.38, 5.06], "Zr102": [9.49, 1.45, 2.2], "Zr103": [7.15, 8.35, 7.05], "Zr104": [4.1, 2.28, 10.67], "Zr105": [8.44, 0.9, 7.16], "Zr106": [4.62, 9.93, 8.41], "Zr107": [5.67, 6.0, 8.92], "Se108": [10.69, 7.28, 1.55]}}, "gap_in_hse06_ev": 4.98, "gap_in_r2scan_ev": 3.82, "levels": [{"charges": "+2/+1", "above_valence_edge_in_hse06_ev": 2.16, "below_conduction_edge_in_hse06_ev": 2.82, "above_valence_edge_in_r2scan_ev": 1.18}, {"charges": "+1/0", "above_valence_edge_in_hse06_ev": 0.8, "below_conduction_edge_in_hse06_ev": 4.18, "above_valence_edge_in_r2scan_ev": 0.09}, {"charges": "0/−1", "above_valence_edge_in_hse06_ev": 3.77, "below_conduction_edge_in_hse06_ev": 1.2, "above_valence_edge_in_r2scan_ev": 2.91}, {"charges": "+2/0", "above_valence_edge_in_hse06_ev": 1.48, "below_conduction_edge_in_hse06_ev": 3.5, "above_valence_edge_in_r2scan_ev": 0.63}], "vertical_levels": [{"from_charge": "+1", "to_charge": "+2", "above_valence_edge_in_hse06_ev": -0.35, "below_conduction_edge_in_hse06_ev": 5.32, "notes_on_hse06": ["Here it lies within the valence band."]}, {"from_charge": "+1", "to_charge": "0", "above_valence_edge_in_hse06_ev": 2.28, "below_conduction_edge_in_hse06_ev": 2.7}, {"from_charge": "0", "to_charge": "+1", "above_valence_edge_in_hse06_ev": -0.27, "below_conduction_edge_in_hse06_ev": 5.24, "notes_on_hse06": ["Here it lies within the valence band."]}, {"from_charge": "−1", "to_charge": "0", "above_valence_edge_in_hse06_ev": 1.25, "below_conduction_edge_in_hse06_ev": 3.73}], "u_by_charge_in_hse06_ev": {"+1": -1.36, "0": 2.97}, "states_in_hse06": [{"charge": "+2", "unpaired_electrons": 0, "lowest_of_the_charges_tried_at_fermi_levels": "below 1.48 eV", "formation_energy_in_r2scan_ev": 7.73, "correction_included_in_hse06_ev": 0.14, "bonds_of_the_added_Se": "O at 1.62, O at 1.63, O at 1.64, O at 1.65 Å", "other_minima": [{"uncorrected_energy_over_this_in_hse06_ev": 0.33, "unpaired_electrons": 0}], "unpaired_electrons_tried_in_either_method": [0], "starts": {"HSE06": 2, "r²SCAN": 18}, "largest_force_ev_per_angstrom": 0.033, "relaxed_positions_of_atoms_that_moved_over_0.15_angstrom": {"O1": [5.42, 8.17, 8.45], "O3": [7.53, 2.05, 3.24], "O4": [1.15, 2.84, 8.54], "O6": [10.43, 8.67, 3.36], "O14": [3.45, 6.38, 1.77], "O16": [10.87, 1.57, 0.78], "O17": [1.09, 7.53, 2.05], "O19": [3.86, 9.59, 10.53], "O21": [1.48, 7.59, 10.31], "O22": [0.8, 5.07, 1.11], "O23": [4.73, 6.0, 10.5], "O24": [4.67, 9.26, 6.15], "O28": [6.66, 4.61, 1.74], "O31": [2.27, 1.15, 10.59], "O32": [7.88, -1.36, 10.51], "O33": [5.83, 2.48, 0.46], "O34": [10.06, 8.23, 9.07], "O36": [2.68, 9.14, 8.17], "O39": [7.25, 4.88, 9.86], "O40": [0.83, 5.56, 4.0], "O41": [9.84, 8.31, 0.86], "O47": [8.44, 10.37, 2.69], "O49": [9.75, 5.87, 10.11], "O54": [9.65, 6.25, 2.55], "O55": [1.88, 5.35, 9.14], "O58": [7.39, 7.17, 11.75], "O61": [10.16, 5.42, 7.5], "O66": [3.08, 3.75, 0.56], "O69": [9.28, 3.56, 1.78], "O70": [7.59, 6.98, 8.36], "Zr77": [8.61, 4.3, 8.38], "Zr78": [0.23, 6.58, 8.91], "Zr81": [8.53, 7.44, 10.09], "Zr82": [1.58, 1.31, 1.64], "Zr83": [7.76, 3.61, 0.44], "Zr84": [10.91, 4.25, 2.79], "Zr85": [10.94, 1.62, 9.61], "Zr92": [1.39, 9.62, 3.76], "Zr93": [1.88, 9.51, 10.28], "Zr94": [7.87, 6.27, 4.3], "Zr96": [8.9, 9.54, 4.64], "Zr97": [2.43, 5.56, 0.14], "Zr103": [6.96, 8.56, 7.13], "Zr106": [4.5, 10.02, 8.34], "Zr107": [5.67, 6.04, 8.76], "Se108": [10.51, 7.57, 2.14]}}, {"charge": "+1", "unpaired_electrons": 1, "carriers": "on or beside the defect", "formation_energy_in_r2scan_ev": 8.9, "correction_included_in_hse06_ev": 0.01, "bonds_of_the_added_Se": "O at 1.67, O at 1.70, O at 1.78, O at 1.81 Å", "atoms_with_most_spin": [{"atom": "Se108", "spin": 0.29}, {"atom": "O17", "spin": 0.27, "from_the_added_atom_angstrom": 1.8, "bonds": "Se at 1.78, Zr at 2.18, Zr at 2.27 Å"}, {"atom": "O41", "spin": 0.22, "from_the_added_atom_angstrom": 1.8, "bonds": "Se at 1.81, Zr at 2.16, Zr at 2.18 Å"}], "other_minima": [{"uncorrected_energy_over_this_in_hse06_ev": 0.32, "unpaired_electrons": 1}], "unpaired_electrons_tried_in_either_method": [1], "starts": {"HSE06": 3, "r²SCAN": 21}, "largest_force_ev_per_angstrom": 0.02, "relaxed_positions_of_atoms_that_moved_over_0.15_angstrom": {"O17": [1.18, 7.66, 2.39], "O21": [1.29, 7.73, 10.37], "O22": [0.82, 5.27, 1.37], "O24": [4.64, 9.21, 6.12], "O32": [7.83, -1.3, 10.48], "O34": [9.95, 8.28, 9.02], "O41": [9.07, 8.09, 1.04], "O49": [9.71, 5.95, 10.2], "O54": [9.77, 6.27, 2.72], "O55": [1.8, 5.36, 9.25], "O64": [9.34, 4.85, 4.63], "Zr103": [7.0, 8.44, 7.06], "Se108": [10.53, 7.55, 1.96]}}, {"charge": "0", "unpaired_electrons": 0, "carriers": "on or beside the defect", "lowest_of_the_charges_tried_at_fermi_levels": "above 1.48 eV and below 3.77 eV", "formation_energy_in_r2scan_ev": 8.99, "bonds_of_the_added_Se": "O at 1.70, O at 1.73, O at 1.77, O at 2.10 Å", "other_minima": [{"uncorrected_energy_over_this_in_hse06_ev": 0.09, "unpaired_electrons": 0}], "unpaired_electrons_tried_in_either_method": [0, 2], "starts": {"HSE06": 2, "r²SCAN": 26}, "largest_force_ev_per_angstrom": 0.049, "relaxed_positions_of_atoms_that_moved_over_0.15_angstrom": {"O4": [1.16, 2.82, 8.52], "O6": [10.34, 8.81, 3.02], "O17": [1.19, 7.62, 2.51], "O21": [1.42, 7.66, 10.33], "O22": [0.81, 5.3, 1.38], "O34": [9.96, 8.28, 9.11], "O41": [8.72, 7.91, 1.11], "O49": [9.66, 5.9, 10.16], "O54": [9.82, 6.27, 2.78], "O55": [1.75, 5.29, 9.25], "O64": [9.35, 4.86, 4.66], "Se108": [10.61, 7.5, 1.91]}}, {"charge": "−1", "unpaired_electrons": 1, "carriers": "on or beside the defect", "lowest_of_the_charges_tried_at_fermi_levels": "above 3.77 eV", "formation_energy_in_r2scan_ev": 11.9, "correction_included_in_hse06_ev": 0.11, "bonds_of_the_added_Se": "O at 1.71, O at 1.71 Å", "atoms_with_most_spin": [{"atom": "Se108", "spin": 0.61}, {"atom": "O6", "spin": 0.1, "from_the_added_atom_angstrom": 2.3, "bonds": "Zr at 1.99, Zr at 2.05 Å"}], "other_minima": [{"uncorrected_energy_over_this_in_hse06_ev": 0.49, "unpaired_electrons": 1}, {"uncorrected_energy_over_this_in_hse06_ev": 0.64, "unpaired_electrons": 1, "carriers": "some trapped elsewhere in the film"}], "unpaired_electrons_tried_in_either_method": [1], "starts": {"HSE06": 3, "r²SCAN": 26}, "largest_force_ev_per_angstrom": 0.016, "relaxed_positions_of_atoms_that_moved_over_0.15_angstrom": {"O1": [5.14, 7.95, 7.9], "O2": [8.67, 9.96, 6.87], "O6": [10.4, 8.67, 3.74], "O8": [6.31, 6.98, 5.74], "O10": [1.58, 5.96, 6.84], "O12": [0.0, 10.22, 5.5], "O13": [8.82, 3.27, 6.75], "O14": [3.52, 6.39, 1.63], "O17": [1.12, 7.82, 2.31], "O18": [6.77, 9.75, 8.61], "O21": [0.97, 8.05, 10.33], "O22": [1.22, 5.34, 1.79], "O24": [4.13, 9.28, 5.74], "O28": [7.02, 4.91, 1.73], "O32": [8.3, -1.33, 10.92], "O34": [9.59, 8.34, 8.88], "O40": [0.75, 5.68, 4.33], "O41": [7.71, 7.23, 1.3], "O42": [7.56, 8.17, 3.65], "O43": [6.66, 9.61, 5.49], "O44": [6.68, 4.41, 4.56], "O45": [9.07, 0.98, 5.15], "O46": [0.61, 8.14, 7.32], "O47": [8.47, 10.5, 2.8], "O49": [9.61, 6.05, 10.13], "O50": [5.31, 0.87, 9.6], "O54": [9.83, 6.31, 2.59], "O55": [1.73, 5.55, 9.45], "O56": [7.24, 2.05, 8.64], "O57": [9.08, 7.78, 5.9], "O58": [6.16, 7.29, 10.33], "O61": [10.08, 5.7, 7.48], "O63": [4.58, 0.66, 7.21], "O64": [9.11, 4.93, 4.37], "O65": [3.27, 8.68, 3.23], "O68": [10.65, 1.24, 7.24], "O72": [3.96, 5.81, 7.44], "Zr73": [10.52, 9.76, 7.76], "Zr74": [2.95, 7.69, 6.75], "Zr75": [7.28, 9.19, 1.83], "Zr77": [8.52, 4.63, 8.28], "Zr80": [7.39, 0.39, 10.09], "Zr81": [8.22, 7.52, 10.17], "Zr91": [10.9, 6.74, 5.87], "Zr92": [1.23, 9.59, 3.74], "Zr94": [7.71, 6.06, 3.32], "Zr96": [8.95, 9.63, 4.72], "Zr98": [5.53, 6.33, 1.13], "Zr99": [2.47, 6.51, 3.43], "Zr100": [8.19, 3.11, 4.81], "Zr103": [7.3, 8.28, 7.04], "Zr105": [8.55, 1.24, 7.21], "Zr106": [4.69, 9.83, 8.63], "Zr107": [5.56, 5.97, 8.8], "Se108": [10.62, 7.54, 1.7]}}]}